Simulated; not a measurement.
{"formula": "Ga2PoS4", "space_group": "I4/m", "property": "refractive index and optical absorption", "method": {"name": "r²SCAN by independent particles, moved to HSE06's gap, without excitons, local fields, phonons or spin–orbit coupling", "program": "dft", "known_error": "In our tests on 54 crystals with direct gaps over 1.2 eV, it missed the refractive index measured below the gap by 3% on average, while Abbe numbers were about a quarter too high, and absorption near the edge was often only half the measured."}, "notes": ["If p, d or f levels of Po form a band edge, spin–orbit coupling mixes them, which can brighten a weak or forbidden transition, though not one that parity forbids.", "The onsets share the error of HSE06's gap. In our tests on 150 semiconductors to which it gave 1 to 4 eV, HSE06 missed the measured gap by 0.3 eV on average, and was up to about 1 eV too narrow in ionic ones.", "Coordinates of k are in the reciprocal axes of the conventional cell.", "The remaining notes are on the crystal's structure and ground state.", "Nearly all the compounds of Po from which the hull is built are copies of like elements' compounds, so a missing competing phase is likelier than usual."], "caution": "Some of these results are doubtful; see the notes after them.", "structure": {"cell": {"a": 7.518, "c": 6.154}, "sites": [["Ga", "4d", 0, 0.5, 0.25], ["Po", "2a", 0, 0, 0], ["S", "8h", 0.155, 0.3341, 0]], "relaxed_in": "r²SCAN", "starting_structure": "a guess, made by putting other elements into another crystal's structure, with its cell estimated from like compounds, by learned potentials and a fit to DFT's volumes"}, "values": {"refractive_index_at_long_wavelengths": 2.58, "electronic_permittivity": 6.67, "refractive_index_at_589_nm": 2.78, "refractive_index_at_589_nm_by_polarisation": {"across c": 2.95, "along c": 2.43}, "birefringence_at_long_wavelengths": 0.379, "birefringence_at_589_nm": 0.516, "abbe_number": null, "onset_of_direct_absorption_at_1_per_μm_eV": 2.97, "onset_above_band_gap_eV": 0.44, "onset_of_direct_absorption_at_10_per_μm_eV": 3.13, "direct_absorption_at_589_nm_per_μm": 0, "efficiency_of_an_ideal_solar_cell_0.5_μm_thick_by_direct_absorption_percent": 4.3}, "ground_state": {"method": "r²SCAN", "program": "dft", "energy_above_hull_meV_per_atom": 0, "magnetic_order": "none"}, "notes_on_the_results": {"notes": ["Every transition is moved up by 0.55 eV, which makes the least direct gap 2.88 eV, as in HSE06. The band gap in HSE06 is 2.53 eV, and without phonons nothing is absorbed between the two.", "The transition across r²SCAN's least direct gap, at a point near k = (0.31, 0.23, 0), is forbidden or nearly so: its Kane energy 2|p|²/m is under 0.01 eV. The first transition at that point whose mean Kane energy is 1 eV or more lies 0.75 eV higher.", "The polarisations' onsets lie close together: their spread, from where one reaches 1 per μm to where all do, is 0.01 eV.", "Up to 10 eV, the mean ε₂, smoothed by 0.1 eV, has peaks of 1.9 at 3.2 eV, 15 at 4.5 eV, 7.9 at 7.1 eV and 8.5 at 8.4 eV.", "The mean index rises by 0.1888 from 656 to 486 nm, for an Abbe number of 9.5, which doesn't count, since with phonons the crystal would absorb some of that light across its indirect gap.", "Sunlight (AM1.5G) offers 5.9 mA/cm² above the band gap of 2.53 eV, of which a film 500 nm thick on a mirror, with no reflection at its front, absorbs 2.1 by direct transitions. With only the radiative loss of a perfect absorber with that gap, a film's efficiency would be 4.3%. With so indirect a gap a real film also absorbs with a phonon's help, as silicon does, and could be far more efficient.", "Spin–orbit coupling, which is left out, widens the least direct gap by 0.19 eV, and may move the onsets by as much.", "The remaining notes are on the crystal's structure and ground state.", "Spin–orbit coupling narrows the gap in r²SCAN little, if at all. In our tests on such compounds of Pb, Bi or Po, that gap was typically 20 to 30% narrower than HSE06's, which may itself be too wide."]}, "run_times": {"this_property": ["HSE06 single point with band energies (7 atoms, 45 k-points, bands at 10 k-points): 16 s on 16 vCPUs (Intel Xeon).", "r²SCAN single point with independent-particle optics, 2 runs (7 atoms, 96 k-points): 12 s (1 k-point for the optics, 13 empty bands) and 68 s (33 empty bands, k·p interpolation between the k-points) on 4 vCPUs.", "Together these used 9.6 vCPU-minutes."]}}